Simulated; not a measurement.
{"formula": "Ca8Bi5I", "space_group": "I-4", "property": "Bader charges", "method": {"name": "r²SCAN+rVV10, with Bader's analysis of the density", "program": "our DFT code", "known_error": "In our tests on over 100 crystals, our DFT code's and VASP's mean charges of an element differed by 0.01 e in the median, and by about 0.3 e at most, in perchlorates, where our DFT code's match a calculation with all the electrons."}, "notes": ["A Bader charge is not an oxidation state: in a salt it's usually smaller, and in an alloy it also counts how the atoms share the space.", "Our own script averages the atoms' charges, and gives any maximum of the density on a bond between two like atoms of a non-metal or metalloid to those atoms.", "The values leave out spin–orbit coupling.", "The remaining notes are on the crystal's structure and ground state.", "The ground state's two gaps alone don't show whether spin–orbit coupling has inverted the bands.", "Without spin–orbit coupling, the gap in r²SCAN+rVV10 of a compound of Pb, Bi or Po can be far wider than the real one, as it is in PbTe and Bi₂Te₃.", "With spin–orbit coupling a gap in r²SCAN+rVV10 is usually too narrow, unless the bands are inverted, so it needn't be nearer the real one than the gap without."], "values": {"mean_charges_e": {"Ca": 1.38, "Bi": -2.01, "I": -0.96}, "mean_basin_volumes_Å3": {"Ca": 16.0, "Bi": 54.1, "I": 48.0}}, "structure": {"cell": {"a": 9.622, "c": 9.635}, "sites": [["Ca", "8g", 0.0745, 0.1658, 0.2993], ["Ca", "8g", 0.0769, 0.3163, 0.9314], ["Bi", "2a", 0, 0, 0], ["Bi", "8g", 0.132, 0.2495, 0.6159], ["I", "2c", 0, 0.5, 0.25]], "relaxed_in": "r²SCAN+rVV10", "starting_structure": "a calculated one from the Alexandria database"}, "ground_state": {"method": "r²SCAN+rVV10", "program": "our DFT code", "energy_above_hull_meV_per_atom": 0, "magnetic_order": "none"}, "run_times": {"this_property": ["Our DFT code, r²SCAN+rVV10 single point with Bader charges (14 atoms, 96 k-points): 52 s on 4 vCPUs (Intel Xeon)."]}}